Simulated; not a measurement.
{"formula": "NbCo4Ga3", "space_group": "R-3m", "property": "relaxed structure and formation energy", "method": {"name": "r²SCAN", "program": "dft", "known_error": "On magnetic metals in our tests, it missed measured formation enthalpies by 0.08 eV per atom and volumes by 2% on average. Its competing phases and elements may have used one too. Put on one zero, their energies agreed within 0.13 meV per atom in nine of ten, but about one magnetic run in fifty ended in another state."}, "notes": ["A learned potential took the relaxation's first steps, and DFT finished it. No distortion of lower symmetry was looked for, except any that an order of spins or orbitals brings, so the crystal may be unstable against one.", "The hull is built from a list of measured and predicted phases of these elements, in the same method. Most of those were relaxed by a learned potential and then loosely by DFT, which in a few left the potential's cell as it was.", "In our tests the cohesive energies of 22 transition metals missed by 0.4 eV per atom on average, and a compound carries its elements' errors in proportion.", "The states at the Fermi level are averaged over about 0.1 eV.", "A label such as Co1 counts that element's sites, in the structure's order.", "The formation energy is relative to bcc Nb, ferromagnetic fcc Co (lower in r²SCAN than its usual form) and α-Ga.", "Our list of phases has no other structure of this formula, so none was compared.", "r²SCAN puts the magnetic metals Cr, Fe and Co too low in energy beside many of their compounds, so one that has been made can seem unstable, most of all where that element is among its competing phases. In our tests, the formation energies of CoSb, Co₂P, Zr₂Co, HfCo₂, FeGe, FeSi and Cr₃Si lay about 0.1 to 0.2 eV per atom above measured ones, but those of Pt's alloys with Cr or Fe (CrPt₃, FePt, FePt₃ and Fe₃Pt) lay about as far below.", "r²SCAN can give a metal moments that are too large, or that the real one lacks, and can choose the wrong order."], "structure": {"cell": {"a": 4.132, "c": 20.056}, "sites": [["Nb", "3a", 0, 0, 0], ["Co", "6c", 0, 0, 0.1258], ["Co", "6c", 0, 0, 0.3761], ["Ga", "3b", 0, 0, 0.5], ["Ga", "6c", 0, 0, 0.2502]], "relaxed_in": "r²SCAN", "before_relaxation": {"source": "a calculated one from the Alexandria database", "space_group": "R-3m", "cell": {"a": 4.167, "c": 20.212}, "sites": [["Nb", "3a", 0, 0, 0], ["Co", "6c", 0, 0, 0.1262], ["Co", "6c", 0, 0, 0.3764], ["Ga", "3b", 0, 0, 0.5], ["Ga", "6c", 0, 0, 0.2508]]}}, "values": {"formation_energy_eV_per_atom": -0.222, "energy_above_hull_meV_per_atom": 44, "cohesive_energy_eV_per_atom": 4.45, "band_gap_eV": 0.0, "states_at_fermi_level_per_eV_per_atom": 0.38, "unenhanced_sommerfeld_coefficient_mJ_per_K2_per_mol_of_atoms": 0.89, "density_g_per_cm3": 9.03, "volume_Å3_per_atom": 12.36, "magnetic_order": "ferromagnetic", "kind_of_order_is_decided_in_this_method": true, "net_moment_μB_per_formula_unit": 2.59, "dimensions_of_bonding": 3, "is_polar": false, "nearest_neighbours_Å": {"Co–Ga": 2.49, "Nb–Co": 2.52}, "neighbours": {"Nb": "8 Co (2 at 2.52 and 6 at 2.54 Å) and 6 Ga at 2.91 Å", "Co1": "7 Ga (1 at 2.49, 3 at 2.52 and 3 at 2.53 Å), 1 Nb at 2.52 Å and 6 Co (3 at 2.89 and 3 at 2.91 Å)", "Co2": "5 Ga (1 at 2.49, 3 at 2.52 and 1 at 2.53 Å), 3 Nb at 2.54 Å and 6 Co (3 at 2.91 and 3 at 2.94 Å)", "Ga1": "8 Co (2 at 2.49 and 6 at 2.52 Å) and 6 Ga at 2.91 Å", "Ga2": "8 Co (1 at 2.49, 3 at 2.52 and 4 at 2.53 Å), 3 Nb at 2.91 Å and 3 Ga at 2.91 Å"}, "lowest_mixture_of_other_formulas": [{"formula": "CoGa", "space_group": "Pm-3m", "share_of_atoms": 0.5, "formation_energy_eV_per_atom": -0.189, "structure_is_from": "the Materials Project"}, {"formula": "Co2NbGa", "space_group": "Fm-3m", "share_of_atoms": 0.5, "formation_energy_eV_per_atom": -0.344, "structure_is_from": "the Materials Project"}], "energy_above_that_mixture_meV_per_atom": 44}, "notes_on_the_results": {"notes": ["The relaxed crystal is itself among the listed phases, one from Alexandria."]}, "run_times": {"relaxation_and_ground_state": ["The learned potential PET-OMat, first guess at the structure, which DFT may not use (8 atoms): 11 s on 4 vCPUs (AMD EPYC).", "r²SCAN single point, 8 runs: from 9 s (8 atoms, 108 k-points, spin-polarised) to 33 s (8 atoms, 864 k-points, spin-polarised) on 4 vCPUs (AMD EPYC), summing to 2.5 min.", "r²SCAN single point, 10 runs (16 atoms, spin-polarised): from 8 s (256 k-points, light settings) to 36 s (432 k-points) on 16 vCPUs (AMD EPYC), summing to 2.8 min.", "r²SCAN relaxation, 4 runs (spin-polarised): from 13 s (8 atoms, 392 k-points, 6 steps) to 62 s (16 atoms, 210 k-points, 6 steps) on 16 vCPUs (AMD EPYC), summing to 2.2 min.", "r²SCAN single point (8 atoms, 500 k-points, spin-polarised, light settings): 87 s on 4 vCPUs (AMD EPYC).", "r²SCAN single point, 4 runs (16 atoms, spin-polarised, light settings): from 19 s to 81 s (both of those: 256 k-points) on 16 vCPUs (AMD EPYC), summing to 2.5 min.", "r²SCAN single point with band energies (8 atoms, 864 k-points, bands at 213 k-points, spin-polarised): 16 s on 16 vCPUs (AMD EPYC).", "Together these used 2.3 vCPU-hours."]}}